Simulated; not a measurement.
{"formula": "IrAs3", "space_group": "Im-3", "property": "infrared spectrum", "method": {"name": "r²SCAN, from the harmonic vibrations at Γ and the Born charges", "program": "dft", "known_error": "In our tests of r²SCAN on 200 measured infrared and Raman lines of 41 crystals, half of the frequencies were within 1.6% and nine in ten within 7%, soft ones worst, but no intensity was compared with a measurement."}, "notes": ["By symmetry, the optical modes are 2Ag + 2Eg + 4Tg, seen in Raman spectra alone; 7Tu, seen in infrared spectra alone; and 2Au + 2Eu, seen in neither.", "Only a few kinds of bond are examined in naming a mode's motion, so it may also stretch others.", "The lines are at their harmonic, transverse frequencies. Stability away from Γ wasn't calculated. Intensities are areas, averaged over directions and for a mole of the formula as it's written. A relative one has the largest as 100, and is null where symmetry forbids the line. Only the main shares of the kinetic energy are given.", "The values leave out spin–orbit coupling."], "caution": "The crystal's structure or ground state is in some doubt; see the notes after the results.", "values": {"infrared_active_lines": 7, "strongest_line_cm-1": 194, "its_intensity_km_per_mol": 460, "total_intensity_km_per_mol": 757, "highest_polar_longitudinal_frequency_cm-1": 289, "lines": [{"frequency_cm-1": 123, "symmetry": "Au", "relative_intensity": null, "raman_active": false, "kinetic_energy": "Ir 82%, As 18%"}, {"frequency_cm-1": 128, "symmetry": "Tg", "relative_intensity": null, "raman_active": true, "kinetic_energy": "As 100%"}, {"frequency_cm-1": 132, "symmetry": "Tu", "relative_intensity": 3, "raman_active": false, "kinetic_energy": "As 76%, Ir 24%"}, {"frequency_cm-1": 133, "symmetry": "Eu", "relative_intensity": null, "raman_active": false, "kinetic_energy": "Ir 85%, As 15%"}, {"frequency_cm-1": 144, "symmetry": "Tu", "relative_intensity": 9, "raman_active": false, "kinetic_energy": "Ir 66%, As 34%"}, {"frequency_cm-1": 167, "symmetry": "Tu", "relative_intensity": 2, "raman_active": false, "kinetic_energy": "Ir 70%, As 30%"}, {"frequency_cm-1": 187, "symmetry": "Tg", "relative_intensity": null, "raman_active": true, "kinetic_energy": "As 100%"}, {"frequency_cm-1": 194, "symmetry": "Tu", "relative_intensity": 100, "raman_active": false, "kinetic_energy": "As 57%, Ir 43%"}, {"frequency_cm-1": 206, "symmetry": "Eg", "relative_intensity": null, "raman_active": true, "kinetic_energy": "As 100%", "motion": "stretches As–As"}, {"frequency_cm-1": 226, "symmetry": "Ag", "relative_intensity": null, "raman_active": true, "kinetic_energy": "As 100%", "motion": "stretches As–As"}, {"frequency_cm-1": 241, "symmetry": "Tg", "relative_intensity": null, "raman_active": true, "kinetic_energy": "As 100%", "motion": "stretches Ir–As"}, {"frequency_cm-1": 241, "symmetry": "Tu", "relative_intensity": 33, "raman_active": false, "kinetic_energy": "As 84%, Ir 16%", "motion": "stretches Ir–As and As–As"}, {"frequency_cm-1": 249, "symmetry": "Tu", "relative_intensity": 17, "raman_active": false, "kinetic_energy": "As 70%, Ir 30%", "motion": "stretches Ir–As"}, {"frequency_cm-1": 261, "symmetry": "Au", "relative_intensity": null, "raman_active": false, "kinetic_energy": "As 82%, Ir 18%", "motion": "stretches Ir–As"}, {"frequency_cm-1": 272, "symmetry": "Ag", "relative_intensity": null, "raman_active": true, "kinetic_energy": "As 100%", "motion": "stretches As–As"}, {"frequency_cm-1": 279, "symmetry": "Eu", "relative_intensity": null, "raman_active": false, "kinetic_energy": "As 85%, Ir 15%", "motion": "stretches Ir–As"}, {"frequency_cm-1": 281, "symmetry": "Tg", "relative_intensity": null, "raman_active": true, "kinetic_energy": "As 100%", "motion": "stretches Ir–As"}, {"frequency_cm-1": 282, "symmetry": "Eg", "relative_intensity": null, "raman_active": true, "kinetic_energy": "As 100%", "motion": "stretches As–As"}, {"frequency_cm-1": 289, "symmetry": "Tu", "relative_intensity": 1, "raman_active": false, "kinetic_energy": "As 95%", "motion": "stretches As–As"}]}, "structure": {"cell": {"a": 8.514}, "sites": [["Ir", "8c", 0.25, 0.25, 0.25], ["As", "24g", 0, 0.1451, 0.3479]], "relaxed_in": "r²SCAN", "starting_structure": "a measured one from the Crystallography Open Database"}, "ground_state": {"method": "r²SCAN", "program": "dft", "energy_above_hull_meV_per_atom": 0, "magnetic_order": "none"}, "notes_on_the_results": {"notes": ["The Born charges, as means over directions and each element's atoms, are −5.03 for Ir and 1.68 for As. A line's dipole needn't follow from the mean Born charges, since their principal values run from 0.93 to 2.41 for As. A flat surface's strongest phonon polariton, at which the permittivity is −1, lies at 206 cm⁻¹.", "The remaining notes are on the crystal's structure and ground state.", "In r²SCAN, a gap as narrow as this crystal's is often half the real one, or less."]}, "run_times": {"this_property": ["r²SCAN DFPT Γ-point phonons, permittivity and Born charges with their ground state (16 atoms, 5×5×5 k-mesh, 9×9×9 k-mesh for the density and further k-points of its own for the field's response): 2.4 min on 16 vCPUs (AMD EPYC)."]}}